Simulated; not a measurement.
{"formula": "Cr5Si", "space_group": "Cmmm", "property": "phonon-limited electrical resistivity", "method": {"name": "An attempt at harmonic phonons and their coupling to the electrons by linear response in r²SCAN, without spin–orbit coupling, and then at the Boltzmann equation, whose result our own script scales to the converged plasma energy", "program": "dft", "known_error": "In our tests it gave 0.35 to 1.6 times the measured resistivities of 37 compounds, and typically 0.85 times."}, "notes": ["The remaining notes are on the crystal's structure and ground state.", "r²SCAN puts the magnetic metals Cr, Fe and Co too low in energy beside many of their compounds, so one that has been made can seem unstable, most of all where that element is among its competing phases.", "r²SCAN can give a metal moments that are too large, or that the real one lacks, and can choose the wrong order."], "caution": "Some of these results are doubtful; see the notes after them.", "values": {"resistivity_300K_microohm_cm": null}, "structure": {"cell": {"a": 4.105, "b": 8.723, "c": 4.113}, "sites": [["Cr", "2a", 0, 0, 0], ["Cr", "4i", 0, 0.3323, 0], ["Cr", "4j", 0, 0.1706, 0.5], ["Si", "2c", 0.5, 0, 0.5]], "relaxed_in": "r²SCAN", "starting_structure": "a calculated one from the Alexandria database"}, "ground_state": {"method": "r²SCAN", "program": "dft", "energy_above_hull_meV_per_atom": 44, "magnetic_order": "antiferromagnetic"}, "notes_on_the_results": {"notes": ["No value is given. The ground state has moments, which a run in PBEsol didn't keep, and this calculation is of the crystal without them.", "The run's numbers follow all the same. They may be far off.", "The DFT code relaxed the crystal again in r²SCAN, where its volume is 7.9% smaller. Linear response gave its harmonic phonons and their coupling to the electrons, on a mesh that stands for a supercell 12 Å wide. The electrons' smearing of 0.4 eV, with which the phonons were calculated, can hide a weak charge-density wave. For the sums over the Fermi surface, the phonons and their coupling were interpolated onto a much denser mesh.", "By the Boltzmann equation, phonons give a perfect crystal 27.4 μΩ cm at 300 K, as the inverse of its mean conductivity. It is 30.2 along a, 20.8 along b and 34.9 along c.", "Carriers, in r²SCAN: a plasma energy of 2.81 eV, 0.31 states per eV per atom at the Fermi level, and a root mean square speed of 0.33 × 10⁶ m/s. The plasma energy is a root mean square over directions. It is 2.61 along a, 3.28 along b and 2.47 along c. The density of states is averaged over much less than 0.1 eV, and a mean over that range differs from it.", "Scattering: λ = 0.21, and λ_tr = 0.21 with each collision counted by how much it turns the current. Half of λ_tr comes from phonons under 32.8 meV. The lifetime, by Drude's formula, is 22.7 fs.", "In μΩ cm, the resistivity is 1207 λ_tr over the square of the plasma energy in eV, times 0.87 for how fully 300 K excites the phonons, and times 1.00 for the rest: the current favours the states that scatter least, and the bands change within kT of the Fermi level. With only the temperature and the phonons' excitation changed, as in Ziman's formula, it rises by 0.425% per K at 300 K, and falls to 1.62 μΩ cm at 77 K, where that formula errs high. Half of the resistivity at 77 K comes from phonons under 29.3 meV.", "The mean free path, weighted by the current, is 8.90 nm. A square wire 8 nm wide along b, the best of three directions at right angles, would have 36.1 μΩ cm, if its walls scatter every electron diffusely. Wires in other directions may differ: in our two tests on cubic metals, they gave up to 7% more in NiAl, and about twice as much in ReO₃.", "By Drude's formula, the resistivity is scaled from the plasma energy on the Fermi surface's mesh to the converged one. The mean free path isn't scaled, and its change with the mesh isn't given. With an eighth of the points on the mesh for the Fermi surface, the resistivity comes out within 1%, and the wire's differs by under 1%. The full mesh's density of states is within 3% of the converged one. The phonons' own mesh wasn't refined. The phonons were calculated directly at none of the wavevectors that would double the primitive cell, so an instability there could be missed."]}, "run_times": {"this_property": ["r²SCAN single point, 2 runs (6 atoms): 6 s (144 k-points) and 17 s (1,296 k-points) on 4 vCPUs (Intel Xeon).", "r²SCAN relaxation (6 atoms, 640 k-points, 7 steps): 25 s on 16 vCPUs (Intel Xeon).", "r²SCAN DFPT electron–phonon coupling with its ground state, Boltzmann resistivity and Eliashberg equations (6 atoms, 9×9×9 k-mesh, 3×3×3 q-mesh, 22×22×22 fine k- and q-mesh): 27 min on 60 vCPUs (Intel Xeon).", "Together these used 27 vCPU-hours."]}}